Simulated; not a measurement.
{"formula": "SrCu2(BO3)2", "space_group": "I-42m", "property": "shifts of the vibrations at Γ with pressure", "method": {"name": "harmonic modes at Γ, from force constants by displacements in r²SCAN, in cells with 2% less and more volume, with the shape and atoms relaxed, in the same magnetic order", "program": "The DFT code, with our own scripts for the modes and their slopes", "known_error": "We haven't tested a magnet's slopes against measurement, but in 14 insulators without moments, half of 62 measured slopes, all under 10 cm⁻¹ per GPa, were met within 0.4."}, "notes": ["A Grüneisen parameter is −d ln ν/d ln V, and a slope is that times the frequency over the bulk modulus, both at zero pressure and 0 K.", "Under 50 cm⁻¹ neither a Grüneisen parameter nor a slope counts as a value, since a small error in the forces can change them much.", "In our tests, two codes' Grüneisen parameters differed by up to 0.15 for lines above 170 cm⁻¹, and mostly by up to 0.4 for those from 90 to 150, and none under 90 was compared. For a line near 90 cm⁻¹ that pressure softens fast, they were −5.9 and −4.4.", "Polar modes are taken at their transverse frequencies.", "The magnetic order lowers the symmetry, and so splits some lines. Their means are given.", "The remaining notes are on the crystal's structure and ground state.", "A non-collinear magnetic order, of which none was calculated, may be lower.", "r²SCAN can choose the wrong magnetic order, or give one to a crystal that really has none."], "caution": "The crystal's structure or ground state is in some doubt; see the notes after the results.", "structure": {"cell": {"a": 8.999, "c": 6.68}, "sites": [["Sr", "4c", 0, 0.5, 0], ["Cu", "8i", 0.1148, 0.1148, 0.2232], ["B", "8i", 0.2042, 0.2042, 0.7582], ["O", "8i", 0.0982, 0.0982, 0.7872], ["O", "16j", 0.1462, 0.328, 0.2447]], "relaxed_in": "r²SCAN", "starting_structure": "a calculated one from the Materials Project"}, "values": {"highest_mode_slope_cm-1_per_GPa": 5.9, "highest_mode_gruneisen_parameter": 0.26, "least_gruneisen_parameter_of_modes_from_50_cm-1": -0.7, "modes": [{"frequency_cm-1": 42, "symmetry": "A1", "allowed_in": "Raman", "gruneisen_parameter": null, "slope_cm-1_per_GPa": null, "kinetic_energy_and_motion": "Cu 71%, O 28%"}, {"frequency_cm-1": 80, "symmetry": "E", "allowed_in": "Raman and infrared", "gruneisen_parameter": 0.1, "slope_cm-1_per_GPa": 0.2, "kinetic_energy_and_motion": "Sr 55%, Cu 23%, O 17%"}, {"frequency_cm-1": 90, "symmetry": "B2", "allowed_in": "Raman and infrared", "gruneisen_parameter": -0.7, "slope_cm-1_per_GPa": -1.0, "kinetic_energy_and_motion": "Sr 45%, O 40%"}, {"frequency_cm-1": 108, "symmetry": "E", "allowed_in": "Raman and infrared", "gruneisen_parameter": -0.3, "slope_cm-1_per_GPa": -0.5, "kinetic_energy_and_motion": "O 78%, Sr 16%"}, {"frequency_cm-1": 111, "symmetry": "A1", "allowed_in": "Raman", "gruneisen_parameter": 2.2, "slope_cm-1_per_GPa": 4.1, "kinetic_energy_and_motion": "O 79%, B 18%; shifts BO₃ groups"}, {"frequency_cm-1": 115, "symmetry": "E", "allowed_in": "Raman and infrared", "gruneisen_parameter": 1.4, "slope_cm-1_per_GPa": 2.6, "kinetic_energy_and_motion": "Cu 62%, Sr 27%"}, {"frequency_cm-1": 117, "symmetry": "B1", "allowed_in": "Raman", "gruneisen_parameter": 1.9, "slope_cm-1_per_GPa": 3.7, "kinetic_energy_and_motion": "Cu 56%, O 36%"}, {"frequency_cm-1": 137, "symmetry": "E", "allowed_in": "Raman and infrared", "gruneisen_parameter": 1.7, "slope_cm-1_per_GPa": 3.8, "kinetic_energy_and_motion": "Sr 67%, Cu 17%"}, {"frequency_cm-1": 145, "symmetry": "B2", "allowed_in": "Raman and infrared", "gruneisen_parameter": 0.0, "slope_cm-1_per_GPa": -0.1, "kinetic_energy_and_motion": "O 57%, Sr 22%, Cu 21%; turns BO₃ groups"}, {"frequency_cm-1": 159, "symmetry": "E", "allowed_in": "Raman and infrared", "gruneisen_parameter": 0.9, "slope_cm-1_per_GPa": 2.4, "kinetic_energy_and_motion": "O 89%; turns BO₃ groups"}, {"frequency_cm-1": 164, "symmetry": "A2", "allowed_in": "neither Raman nor infrared", "gruneisen_parameter": -0.1, "slope_cm-1_per_GPa": -0.1, "kinetic_energy_and_motion": "Cu 77%, O 17%"}, {"frequency_cm-1": 192, "symmetry": "A1", "allowed_in": "Raman", "gruneisen_parameter": 0.12, "slope_cm-1_per_GPa": 0.4, "kinetic_energy_and_motion": "Cu 54%, O 37%"}, {"frequency_cm-1": 196, "symmetry": "A2", "allowed_in": "neither Raman nor infrared", "gruneisen_parameter": 1.84, "slope_cm-1_per_GPa": 5.9, "kinetic_energy_and_motion": "Sr 91%"}, {"frequency_cm-1": 208, "symmetry": "B2", "allowed_in": "Raman and infrared", "gruneisen_parameter": 0.57, "slope_cm-1_per_GPa": 1.9, "kinetic_energy_and_motion": "O 52%, Cu 28%; shifts BO₃ groups"}, {"frequency_cm-1": 212, "symmetry": "E", "allowed_in": "Raman and infrared", "gruneisen_parameter": 0.31, "slope_cm-1_per_GPa": 1.1, "kinetic_energy_and_motion": "Cu 73%, O 26%"}, {"frequency_cm-1": 227, "symmetry": "E", "allowed_in": "Raman and infrared", "gruneisen_parameter": 1.37, "slope_cm-1_per_GPa": 5.1, "kinetic_energy_and_motion": "O 74%"}, {"frequency_cm-1": 231, "symmetry": "A2", "allowed_in": "neither Raman nor infrared", "gruneisen_parameter": 2.15, "slope_cm-1_per_GPa": 8.2, "kinetic_energy_and_motion": "O 99%; turns BO₃ groups"}, {"frequency_cm-1": 265, "symmetry": "A1", "allowed_in": "Raman", "gruneisen_parameter": -0.19, "slope_cm-1_per_GPa": -0.8, "kinetic_energy_and_motion": "O 73%, Cu 26%; turns BO₃ groups"}, {"frequency_cm-1": 278, "symmetry": "B1", "allowed_in": "Raman", "gruneisen_parameter": 1.45, "slope_cm-1_per_GPa": 6.6, "kinetic_energy_and_motion": "O 99%; turns BO₃ groups"}, {"frequency_cm-1": 296, "symmetry": "A2", "allowed_in": "neither Raman nor infrared", "gruneisen_parameter": 1.03, "slope_cm-1_per_GPa": 5.0, "kinetic_energy_and_motion": "O 72%, B 24%; shifts BO₃ groups"}, {"frequency_cm-1": 310, "symmetry": "E", "allowed_in": "Raman and infrared", "gruneisen_parameter": 0.97, "slope_cm-1_per_GPa": 4.9, "kinetic_energy_and_motion": "O 68%, B 23%; shifts BO₃ groups"}, {"frequency_cm-1": 313, "symmetry": "B2", "allowed_in": "Raman and infrared", "gruneisen_parameter": 0.44, "slope_cm-1_per_GPa": 2.3, "kinetic_energy_and_motion": "Cu 78%, O 20%"}, {"frequency_cm-1": 317, "symmetry": "B1", "allowed_in": "Raman", "gruneisen_parameter": 0.75, "slope_cm-1_per_GPa": 3.9, "kinetic_energy_and_motion": "O 48%, Cu 36%, B 16%"}, {"frequency_cm-1": 375, "symmetry": "B1", "allowed_in": "Raman", "gruneisen_parameter": 0.68, "slope_cm-1_per_GPa": 4.2, "kinetic_energy_and_motion": "O 95%; turns BO₃ groups"}, {"frequency_cm-1": 418, "symmetry": "E", "allowed_in": "Raman and infrared", "gruneisen_parameter": 0.53, "slope_cm-1_per_GPa": 3.6, "kinetic_energy_and_motion": "O 60%, Cu 31%; shifts BO₃ groups"}, {"frequency_cm-1": 438, "symmetry": "E", "allowed_in": "Raman and infrared", "gruneisen_parameter": 0.52, "slope_cm-1_per_GPa": 3.8, "kinetic_energy_and_motion": "O 78%, Cu 21%; turns BO₃ groups"}, {"frequency_cm-1": 439, "symmetry": "B2", "allowed_in": "Raman and infrared", "gruneisen_parameter": 0.38, "slope_cm-1_per_GPa": 2.7, "kinetic_energy_and_motion": "O 67%, Cu 17%, B 16%; shifts BO₃ groups"}, {"frequency_cm-1": 450, "symmetry": "A2", "allowed_in": "neither Raman nor infrared", "gruneisen_parameter": 0.61, "slope_cm-1_per_GPa": 4.5, "kinetic_energy_and_motion": "O 82%, Cu 18%; turns BO₃ groups"}, {"frequency_cm-1": 474, "symmetry": "A1", "allowed_in": "Raman", "gruneisen_parameter": 0.57, "slope_cm-1_per_GPa": 4.5, "kinetic_energy_and_motion": "O 50%, Cu 44%; stretches Cu–O"}, {"frequency_cm-1": 604, "symmetry": "A2", "allowed_in": "neither Raman nor infrared", "gruneisen_parameter": 0.25, "slope_cm-1_per_GPa": 2.5, "kinetic_energy_and_motion": "O 97%; bends BO₃ groups"}, {"frequency_cm-1": 659, "symmetry": "E", "allowed_in": "Raman and infrared", "gruneisen_parameter": 0.3, "slope_cm-1_per_GPa": 3.2, "kinetic_energy_and_motion": "O 91%; bends BO₃ groups"}, {"frequency_cm-1": 660, "symmetry": "B1", "allowed_in": "Raman", "gruneisen_parameter": 0.27, "slope_cm-1_per_GPa": 3.0, "kinetic_energy_and_motion": "O 95%; bends BO₃ groups"}, {"frequency_cm-1": 676, "symmetry": "E", "allowed_in": "Raman and infrared", "gruneisen_parameter": 0.34, "slope_cm-1_per_GPa": 3.8, "kinetic_energy_and_motion": "O 91%; bends BO₃ groups"}, {"frequency_cm-1": 678, "symmetry": "B2", "allowed_in": "Raman and infrared", "gruneisen_parameter": -0.24, "slope_cm-1_per_GPa": -2.6, "kinetic_energy_and_motion": "B 78%, O 22%; bends BO₃ groups"}, {"frequency_cm-1": 678, "symmetry": "A1", "allowed_in": "Raman", "gruneisen_parameter": -0.25, "slope_cm-1_per_GPa": -2.8, "kinetic_energy_and_motion": "B 80%, O 20%; bends BO₃ groups"}, {"frequency_cm-1": 686, "symmetry": "B2", "allowed_in": "Raman and infrared", "gruneisen_parameter": 0.31, "slope_cm-1_per_GPa": 3.5, "kinetic_energy_and_motion": "O 88%; bends BO₃ groups"}, {"frequency_cm-1": 692, "symmetry": "A1", "allowed_in": "Raman", "gruneisen_parameter": 0.3, "slope_cm-1_per_GPa": 3.5, "kinetic_energy_and_motion": "O 85%; bends BO₃ groups"}, {"frequency_cm-1": 708, "symmetry": "E", "allowed_in": "Raman and infrared", "gruneisen_parameter": -0.09, "slope_cm-1_per_GPa": -1.0, "kinetic_energy_and_motion": "B 78%, O 22%; bends BO₃ groups"}, {"frequency_cm-1": 937, "symmetry": "E", "allowed_in": "Raman and infrared", "gruneisen_parameter": 0.28, "slope_cm-1_per_GPa": 4.3, "kinetic_energy_and_motion": "O 99%; stretches B–O symmetrically"}, {"frequency_cm-1": 958, "symmetry": "A1", "allowed_in": "Raman", "gruneisen_parameter": 0.3, "slope_cm-1_per_GPa": 4.7, "kinetic_energy_and_motion": "O 99%; stretches B–O symmetrically"}, {"frequency_cm-1": 958, "symmetry": "B2", "allowed_in": "Raman and infrared", "gruneisen_parameter": 0.29, "slope_cm-1_per_GPa": 4.5, "kinetic_energy_and_motion": "O 98%; stretches B–O symmetrically"}, {"frequency_cm-1": 1203, "symmetry": "B1", "allowed_in": "Raman", "gruneisen_parameter": 0.25, "slope_cm-1_per_GPa": 5.0, "kinetic_energy_and_motion": "B 72%, O 28%; stretches B–O antisymmetrically"}, {"frequency_cm-1": 1237, "symmetry": "A2", "allowed_in": "neither Raman nor infrared", "gruneisen_parameter": 0.21, "slope_cm-1_per_GPa": 4.3, "kinetic_energy_and_motion": "B 71%, O 28%; stretches B–O antisymmetrically"}, {"frequency_cm-1": 1240, "symmetry": "E", "allowed_in": "Raman and infrared", "gruneisen_parameter": 0.28, "slope_cm-1_per_GPa": 5.6, "kinetic_energy_and_motion": "B 73%, O 27%; stretches B–O antisymmetrically"}, {"frequency_cm-1": 1332, "symmetry": "E", "allowed_in": "Raman and infrared", "gruneisen_parameter": 0.3, "slope_cm-1_per_GPa": 6.5, "kinetic_energy_and_motion": "B 75%, O 24%; stretches B–O antisymmetrically"}, {"frequency_cm-1": 1353, "symmetry": "A1", "allowed_in": "Raman", "gruneisen_parameter": 0.32, "slope_cm-1_per_GPa": 7.0, "kinetic_energy_and_motion": "B 72%, O 28%; stretches B–O antisymmetrically"}, {"frequency_cm-1": 1379, "symmetry": "B2", "allowed_in": "Raman and infrared", "gruneisen_parameter": 0.26, "slope_cm-1_per_GPa": 5.9, "kinetic_energy_and_motion": "B 72%, O 28%; stretches B–O antisymmetrically"}], "bulk_modulus_GPa": 61, "percent_change_of_axes_for_1_percent_of_volume": {"a": 0.09, "c": 0.82}}, "ground_state": {"method": "r²SCAN", "program": "dft", "energy_above_hull_meV_per_atom": 35, "magnetic_order": "antiferromagnetic"}, "notes_on_the_results": {"notes": ["A separate calculation of its harmonic spectrum, by frozen waves, found no imaginary mode at its own wavevectors.", "The remaining notes are on the crystal's structure and ground state.", "The crystal's relaxation began in space group I4cm with 22 atoms in the primitive cell, and didn't keep that symmetry.", "Without a U, the gap in r²SCAN of a compound with moments on an open d shell can be several times too narrow."]}, "run_times": {"this_property": ["r²SCAN relaxation in a fixed cell, 7 runs (44 atoms, 96 k-points, spin-polarised): from 79 s (1 step) to 3.4 min (6 steps) on 16 vCPUs (AMD EPYC), summing to 18 min.", "r²SCAN finite-difference Γ-point phonons with their ground state, 3 runs (44 atoms, 30 k-points, spin-polarised): 34 to 87 min each on 16 vCPUs (Intel Xeon), summing to 2.6 h.", "Together these used 47 vCPU-hours."]}}